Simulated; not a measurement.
{"material": "amorphous Y₄₀Al₃₅Hf₂₅ oxide", "family": "amorphous high-κ oxides", "design": {"base": "Y", "second": "Al", "second_percent": 35, "third": "Hf", "third_percent": 25, "fourth": null, "fourth_percent": 0, "nitrogen": 0}, "nominal_atomic_percent": {"Al": 13.33, "Hf": 9.52, "O": 61.9, "Y": 15.24}, "method": "One cell of this glass, which learned potentials quenched from the melt and DFT then relaxed. One cell's values scatter about the glass's. Springs kept the hot anions from pairing. So fast a quench leaves more disorder than a real glass has, and the composition may really crystallise or unmix. VASP then calculated the cells in r²SCAN+rVV10 at one k-point, without spin. A cell counts as relaxed if no force is over 0.15 eV/Å. A learned potential proposes how the ions follow a strain or a field, and directions in which it slides are pinned. That can leave one cell's modulus a fifth too high. The moduli are Voigt's averages, an upper bound. Neighbours are counted within 1.32 times the cation's usual distance to its three nearest anions, and their means are over the cations. The mean bond length averages each kind of bond's median. The formation energy is from the elements' crystals and molecules, whose runs had their own cutoff and k-meshes, with no correction. The electrons' responses are plain r²SCAN's. The spectrum is of independent electrons on a finer mesh, with the empty bands raised by HSE06's shift. Tauc's line is fitted where α is 30,000 to 200,000 per cm, and no gap is given where it ends well below the cells' lowest transitions. The index is at 633 nm, from ε∞ in a finite field, with that spectrum's dispersion.", "check_against_measurements": {"summary": "Against measurements on dense films and bulk glasses of oxides and oxynitrides, this method's mean error, and its root-mean-square error in a change, were: density 1% low and 5% (45 cases); Young's modulus 18% low and 21% (29 cases); index 1% high and 3% (34 cases); dielectric constant κ 3% low and 37% (76 cases); Tauc gap 13% low and 23% (31 cases, and 1 with no value). Over amorphous materials of all sorts, they were 1% high and 2% for 50 bond lengths, and 1% high and 13% for 53 coordination numbers. No formation energy or thermal conductivity was compared.", "properties": {"density": {"bar": "met", "least_change_taken_as_resolved": "12%"}, "Young's modulus": {"bar": "missed, with an error in a change of 21% (23% among films), against a bar of 11% and 64% for predicting no change", "least_change_taken_as_resolved": "26%"}, "refractive index": {"bar": "missed, with an error in a change of 4.1% among films, against a bar of 3.5% and 19% for predicting no change", "least_change_taken_as_resolved": "7%"}, "dielectric constant κ": {"bar": "missed, with an error in a change of 37% (45% among films), against a bar of 15% and 90% for predicting no change", "least_change_taken_as_resolved": "57%"}, "Tauc gap": {"bar": "missed, with an error in a change of 23%, against a bar of 9% and 39% for predicting no change", "least_change_taken_as_resolved": "26%"}, "mean bond length": {"bar": "missed, with an error in a change of 2.7% among films, against a bar of 2% and 22% for predicting no change", "least_change_taken_as_resolved": "4%"}, "mean coordination number": {"bar": "missed, with an error in a change of 13% (15% among films), against a bar of 10% and 69% for predicting no change", "least_change_taken_as_resolved": "17%"}}}, "atoms_in_the_cell": {"Al": 13, "Hf": 9, "O": 60, "Y": 15}, "density_g_per_cm3": 5.802, "youngs_modulus_gpa": 120.54, "mean_coordination": 5.757, "mean_bond_length_angstrom": 2.11, "formation_energy_ev_per_atom": -3.614, "static_dielectric_constant": 16.325, "refractive_index": 1.925, "tauc_gap_ev": 5.832, "bulk_modulus_gpa": 92.565, "shear_modulus_gpa": 46.977, "electronic_dielectric_constant": 3.614, "hse06_gap_between_levels_at_gamma_ev": 4.938, "failures": [], "structure_from_the_learned_potential": {"cubic_cell_side_angstrom": 10.689, "positions_angstrom": {"Al": [[4.36, 8.383, 8.018], [8.695, 6.323, 10.238], [7.655, 3.663, 8.883], [0.625, 9.081, 8.735], [3.968, 2.182, 4.085], [5.649, 7.97, 4.407], [0.227, 1.433, 1.097], [0.671, 7.986, 1.024], [9.612, 7.746, 7.414], [0.71, 2.331, 3.672], [9.892, 3.855, 0.182], [4.918, 10.486, 6.073], [8.652, 7.19, 5.195]], "Hf": [[2.33, 3.048, 9.212], [7.61, 9.985, 7.47], [2.528, 10.556, 2.784], [2.742, 10.394, 10.209], [7.937, 3.26, 2.403], [2.203, 8.439, 5.819], [6.402, 6.381, 8.09], [5.846, 4.925, 4.567], [8.466, 9.505, 0.305]], "O": [[6.422, 2.605, 1.101], [4.053, 3.919, 4.455], [10.069, 5.255, 9.724], [5.974, 0.481, 7.327], [6.004, 9.613, 4.998], [3.245, 7.232, 7.215], [7.029, 6.799, 4.748], [10.016, 0.148, 0.21], [7.679, 10.669, 9.361], [4.23, 1.291, 5.581], [6.093, 2.914, 8.959], [0.623, 2.498, 7.916], [7.099, 5.189, 9.653], [3.638, 1.411, 9.631], [6.485, 10.183, 0.797], [9.713, 7.752, 0.481], [3.184, 3.012, 7.312], [4.435, 0.967, 2.869], [8.69, 5.1, 1.115], [9.609, 2.658, 1.547], [1.357, 10.667, 8.635], [9.533, 7.363, 3.709], [2.295, 1.644, 4.074], [1.889, 4.963, 8.512], [8.716, 8.698, 6.12], [5.525, 5.129, 6.778], [3.453, 9.366, 1.319], [3.308, 9.12, 4.122], [8.347, 3.834, 7.302], [1.051, 4.493, 5.825], [1.959, 0.77, 1.005], [3.514, 4.146, 10.422], [4.31, 6.395, 1.133], [8.742, 4.289, 4.009], [0.703, 7.977, 7.39], [4.841, 6.892, 9.235], [10.617, 2.016, 5.187], [6.416, 3.11, 5.141], [1.562, 6.537, 1.355], [9.564, 9.239, 8.627], [1.028, 8.978, 2.456], [4.522, 6.604, 4.547], [8.461, 9.497, 2.332], [7.883, 1.542, 3.501], [1.509, 8.498, 10.15], [5.928, 8.214, 2.697], [6.417, 4.928, 2.618], [1.825, 6.84, 4.67], [4.388, 9.458, 9.468], [8.749, 0.784, 6.93], [7.357, 7.55, 0.236], [0.323, 0.81, 2.802], [6.1, 8.31, 7.458], [8.831, 2.832, 9.795], [9.647, 6.289, 6.27], [8.389, 6.958, 8.462], [0.93, 3.833, 2.917], [3.632, 9.63, 6.859], [1.01, 10.004, 5.399], [0.69, 2.75, 10.532]], "Y": [[2.698, 6.166, 10.152], [5.282, 2.713, 6.967], [1.7, 1.351, 6.337], [10.503, 4.613, 7.596], [0.153, 5.368, 4.081], [5.847, 1.104, 10.107], [3.095, 7.254, 2.829], [9.865, 1.149, 8.876], [6.469, 10.646, 2.92], [8.535, 2.514, 5.492], [10.108, 9.738, 3.806], [2.97, 5.204, 6.304], [5.281, 8.276, 0.489], [5.48, 4.536, 0.524], [7.859, 6.864, 2.34]]}}, "structure_relaxed_by_dft": {"cubic_cell_side_angstrom": 10.675, "positions_angstrom": {"Al": [[4.364, 8.362, 8.014], [8.694, 6.319, 10.228], [7.642, 3.659, 8.88], [0.63, 9.076, 8.722], [3.979, 2.191, 4.083], [5.62, 7.974, 4.401], [0.226, 1.42, 1.095], [0.663, 7.983, 1.03], [9.609, 7.74, 7.398], [0.705, 2.339, 3.665], [9.881, 3.848, 0.196], [4.914, 10.482, 6.067], [8.636, 7.18, 5.179]], "Hf": [[2.327, 3.04, 9.202], [7.603, 9.961, 7.455], [2.511, 10.549, 2.806], [2.735, 10.368, 10.216], [7.92, 3.252, 2.407], [2.218, 8.427, 5.814], [6.414, 6.372, 8.087], [5.84, 4.929, 4.569], [8.448, 9.485, 0.299]], "O": [[6.42, 2.592, 1.112], [4.039, 3.93, 4.468], [10.065, 5.244, 9.72], [5.974, 0.493, 7.319], [6.01, 9.613, 4.997], [3.242, 7.214, 7.22], [7.011, 6.803, 4.728], [10.007, 0.132, 0.206], [7.668, 10.64, 9.342], [4.2, 1.293, 5.586], [6.071, 2.93, 8.971], [0.626, 2.494, 7.906], [7.11, 5.189, 9.647], [3.622, 1.407, 9.627], [6.483, 10.171, 0.788], [9.7, 7.736, 0.467], [3.185, 3.018, 7.308], [4.43, 0.965, 2.874], [8.683, 5.082, 1.122], [9.586, 2.634, 1.542], [1.366, 10.654, 8.62], [9.523, 7.354, 3.697], [2.297, 1.668, 4.051], [1.879, 4.952, 8.492], [8.714, 8.692, 6.098], [5.554, 5.124, 6.766], [3.448, 9.361, 1.324], [3.336, 9.093, 4.12], [8.307, 3.828, 7.288], [1.04, 4.464, 5.807], [1.954, 0.769, 1.018], [3.504, 4.145, 10.405], [4.295, 6.384, 1.129], [8.713, 4.295, 4.02], [0.712, 7.98, 7.369], [4.846, 6.874, 9.223], [10.601, 2.016, 5.179], [6.379, 3.075, 5.089], [1.545, 6.527, 1.355], [9.554, 9.232, 8.6], [1.026, 8.972, 2.461], [4.511, 6.593, 4.546], [8.447, 9.464, 2.324], [7.907, 1.517, 3.501], [1.501, 8.5, 10.147], [5.916, 8.21, 2.692], [6.412, 4.921, 2.614], [1.82, 6.826, 4.677], [4.382, 9.444, 9.453], [8.74, 0.779, 6.91], [7.347, 7.538, 0.227], [0.322, 0.812, 2.804], [6.108, 8.301, 7.454], [8.824, 2.826, 9.779], [9.631, 6.284, 6.26], [8.392, 6.96, 8.457], [0.899, 3.837, 2.887], [3.643, 9.606, 6.852], [1.036, 10.0, 5.36], [0.691, 2.737, 10.519]], "Y": [[2.682, 6.159, 10.136], [5.283, 2.716, 6.964], [1.709, 1.363, 6.324], [10.487, 4.595, 7.585], [0.149, 5.373, 4.069], [5.832, 1.093, 10.085], [3.079, 7.237, 2.821], [9.853, 1.137, 8.856], [6.461, 10.637, 2.906], [8.517, 2.502, 5.48], [10.07, 9.744, 3.815], [2.957, 5.189, 6.292], [5.268, 8.267, 0.496], [5.466, 4.528, 0.521], [7.837, 6.862, 2.337]]}}, "run_times": ["melt and quench on the learned potential PET-MAD-S 1.6 (with VASP's single points, to correct its pressure), 6 runs (97 to 100 atoms): 5,057 to 8,276 s each on 4 vCPUs (AMD EPYC).", "r²SCAN+rVV10 relaxation in VASP, 6 runs (97 to 100 atoms): 332 to 543 s each on 16 vCPUs (AMD EPYC, Intel Xeon).", "r²SCAN response to a field in VASP, 4 runs (97 to 100 atoms): 880 to 1,687 s each on 16 vCPUs (AMD EPYC, Intel Xeon).", "r²SCAN+rVV10 force constants in VASP, 4 runs (97 to 100 atoms): 575 to 1,108 s each on 16 vCPUs (AMD EPYC, Intel Xeon).", "r²SCAN+rVV10 elastic constants in VASP, 5 runs (97 to 100 atoms): 850 to 1,670 s each on 16 vCPUs (AMD EPYC, Intel Xeon).", "HSE06 levels in VASP, 4 runs (97 to 100 atoms): 196 to 297 s each on 16 vCPUs (AMD EPYC).", "r²SCAN optical spectrum in VASP, 4 runs (97 to 100 atoms): 575 to 663 s each on 16 vCPUs (AMD EPYC, Intel Xeon).", "r²SCAN+rVV10 elastic constants in VASP, with no result: 1,003 s on 16 vCPUs (AMD EPYC)."]}